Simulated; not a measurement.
{"formula": "Ba4ZrTi3O12", "space_group": "R-3m", "property": "electric field gradients and quadrupole couplings", "method": {"name": "r²SCAN", "program": "dft", "known_error": "In our tests on 74 crystals, 83 quadrupole couplings of various elements lay typically 10% from the measured ones, and within 25% four times in five, though small ones can be far off."}, "notes": ["The gradients are for atoms at rest. Vzz is the tensor's principal value of largest size. A coupling is the size of eQVzz/h, for the isotope's tabulated quadrupole moment Q (Stone, IAEA, INDC(NDS)-0833, 2021). A site's number counts its element's sites in the structure's order.", "The remaining notes are on the crystal's structure and ground state.", "The gap in r²SCAN is typically 20 to 30% too narrow, by our tests."], "structure": {"cell": {"a": 5.836, "c": 28.728}, "sites": [["Ba", "6c", 0, 0, 0.1321], ["Ba", "6c", 0, 0, 0.28], ["Zr", "3a", 0, 0, 0], ["Ti", "3b", 0, 0, 0.5], ["Ti", "6c", 0, 0, 0.4076], ["O", "18h", 0.1496, 0.8504, 0.4568], ["O", "18h", 0.1633, 0.8367, 0.6249]], "relaxed_in": "r²SCAN", "starting_structure": "a calculated one from the Open Quantum Materials Database"}, "values": {"sites": {"Ba1": {"Vzz_1e21_V_per_m2": 5.02, "asymmetry": 0.0, "isotope": "137Ba", "quadrupole_coupling_size_MHz": 28.6, "highest_NQR_line_MHz": 14.3}, "Ba2": {"Vzz_1e21_V_per_m2": 0.73, "asymmetry": 0.0, "isotope": "137Ba", "quadrupole_coupling_size_MHz": 4.17, "highest_NQR_line_MHz": 2.09}, "Zr": {"Vzz_1e21_V_per_m2": 0.76, "asymmetry": 0.0, "isotope": "91Zr", "quadrupole_coupling_size_MHz": 3.23, "highest_NQR_line_MHz": 0.97}, "Ti1": {"Vzz_1e21_V_per_m2": -3.63, "asymmetry": 0.0, "Vzz_axis": "along c", "isotope": "49Ti", "quadrupole_coupling_size_MHz": 21.7, "highest_NQR_line_MHz": 4.64}, "Ti2": {"Vzz_1e21_V_per_m2": 0.68, "asymmetry": 0.0, "Vzz_axis": "along c", "isotope": "49Ti", "quadrupole_coupling_size_MHz": 4.04, "highest_NQR_line_MHz": 0.866}, "O1": {"Vzz_1e21_V_per_m2": 2.09, "asymmetry": 0.44, "isotope": "17O", "quadrupole_coupling_size_MHz": 1.29, "highest_NQR_line_MHz": 0.375}, "O2": {"Vzz_1e21_V_per_m2": 0.161, "asymmetry": 0.29, "isotope": "17O", "quadrupole_coupling_size_MHz": 0.1, "highest_NQR_line_MHz": 0.03}}}, "ground_state": {"method": "r²SCAN", "program": "dft", "energy_above_hull_meV_per_atom": 25, "magnetic_order": "none"}, "run_times": {"this_property": ["r²SCAN single point with electric field gradients (20 atoms, 196 k-points): 14 s on 4 vCPUs (AMD EPYC)."]}}